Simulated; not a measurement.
{"formula": "ZnTiN2", "space_group": "P3m1", "property": "spin–orbit splittings at the band edges", "method": {"name": "r²SCAN with spin–orbit coupling", "program": "our DFT code", "known_error": "In our tests on 11 semiconductors with no atom heavier than tellurium, r²SCAN's split-off energies were typically 5% under the measured ones (in Carrier and Wei, arXiv:cond-mat/0403409), while its gaps are usually too narrow, and its spin splittings have had only one test against measurement (Sakano et al., arXiv:1205.3005)."}, "notes": ["The bands, and so the gap, were made self-consistent with spin–orbit coupling, with no atom moved.", "The remaining notes are on the crystal's structure and ground state.", "The gap in r²SCAN is typically 20 to 30% too narrow, by our tests."], "structure": {"cell": {"a": 3.065, "c": 5.201}, "sites": [["Zn", "1a", 0, 0, 0], ["Ti", "1b", "1/3", "2/3", 0.4513], ["N", "1a", 0, 0, 0.6289], ["N", "1c", "2/3", "1/3", 0.205]], "relaxed_in": "r²SCAN", "starting_structure": "a calculated one from the Alexandria database"}, "values": {"r²SCAN_gap_without_the_coupling_eV": 1.35, "r²SCAN_gap_with_the_coupling_eV": 1.34, "valence_top_at": "Γ", "conduction_bottom_at": "L", "valence_spin_splitting_meV": 0, "valence_spin_splitting_coefficient_α_eV_Å": "under 0.05", "conduction_spin_splitting_meV": 0, "conduction_spin_splitting_coefficient_α_eV_Å": "under 0.05"}, "ground_state": {"method": "r²SCAN", "program": "our DFT code", "energy_above_hull_meV_per_atom": 44, "magnetic_order": "none"}, "repeats": [{"of": "a study of the band edges with spin–orbit coupling", "report": ["VASP calculated the crystal again in r²SCAN with spin–orbit coupling, self-consistently and with no atom moved. VASP's levels were taken at the k-points of our DFT code's edges. The bands without the coupling are our DFT code's, and so is the finding of which levels have opposed spins.", "Band gap with the coupling: 1.34 eV, indirect, from Γ to L.", "Without the coupling, neither edge is a threefold level that lies clear of the other bands, so no split-off energy is given.", "Spins at the valence edge: the band's two branches lie within 1 meV of each other. Near Γ they have no splitting that is linear in k, or one with a coefficient under 0.05 eV Å. The fit gives about 0.022, which is too small for this tool to resolve.", "Spins at the conduction edge: the band's two branches lie within 1 meV of each other. Near L they have no splitting that is linear in k, or one with a coefficient under 0.05 eV Å. The fit gives about 0.046, which is too small for this tool to resolve."]}], "notes_on_the_results": {"notes": ["Without the coupling, neither edge is a threefold level that lies clear of the other bands, so no split-off energy is given.", "Spins at the valence edge: the band's two branches lie within 1 meV of each other. Near Γ they have no splitting that is linear in k, or one with a coefficient under 0.05 eV Å. The fit gives about 0.024, which is too small to be resolved here.", "Spins at the conduction edge: the band's two branches lie within 1 meV of each other. Near L they have no splitting that is linear in k, or one with a coefficient under 0.05 eV Å. The fit gives about 0.038, which is too small to be resolved here.", "The remaining notes are on the crystal's structure and ground state.", "The crystal lies 44 meV per atom above another structure of this formula, one from the Materials Project in space group Pna2_1."]}, "run_times": {"this_property": ["Our DFT code, r²SCAN+SOC single point with band energies (4 atoms, 243 k-points, with a search for the band edges over many further k-points): 12 s on 4 vCPUs (AMD EPYC)."]}}